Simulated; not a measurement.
{"series": "surface segregation, as the dopant changes (its sublattice: C sites; crystal: 4H-SiC; face: (11-20); cover: H)", "what_changes": "the dopant", "about": "These values are gathered from the members' own records, and the series may have further members that aren't given here. A pair of members is compared in the methods that have both. The methods disagree on it if two put it in opposite orders, each by more than any stated margin, and it's otherwise too close to tell if one is within that margin. Signs are counted likewise. A percentage is null where the mean size is within the margin. Agreement between methods doesn't show that they're right.", "quantities": [{"quantity": "the segregation energy from a deep layer to the lowest site in the outermost layer of the atoms that it replaces, with any cover left in place, in eV", "methods_and_checks": ["Plane-wave PAW DFT on slabs in the DFT code, with no zero-point terms. The structures were relaxed with r²SCAN+rVV10, and any other method is a single point on those. This sort of step missed our check against measurements. Against 6 measured segregation enthalpies on Si(001) and Ge(001), r²SCAN+rVV10 was off by 0.29 eV on average (53% of their mean size), and too low in 4. On the same structures the error was 0.30 eV (53%) in HSE06-D3(BJ), 0.26 eV (47%) in rev-vdW-DF2, 0.28 eV (51%) in RPBE. Of 9 differences over 0.3 eV between those cases, r²SCAN+rVV10 had the right sign in 8, and was off by 0.39 eV (72%) on average. The references are all one laboratory's, from growth that may not have reached equilibrium, and no compound was checked. RPBE has no dispersion term, so can put a state that dispersion binds, as it does a large adsorbed molecule, far too high. The methods' agreement is therefore also counted without it. "], "members": [{"member": "B", "r²SCAN+rVV10": -0.26, "HSE06-D3(BJ)": -0.3, "rev-vdW-DF2": -0.17, "RPBE": -0.11}, {"member": "N", "note": "Its own record lists a doubt. The program warned of one of its states in HSE06-D3(BJ).", "r²SCAN+rVV10": 0.27, "HSE06-D3(BJ)": 0.22, "rev-vdW-DF2": 0.28, "RPBE": 0.27}], "agreement": {"margin": 0.03, "all methods but RPBE": {"on_each_member's_sign": {"agree": 2, "disagree": 0}, "on_each_pair's_order": {"agree": 1, "disagree": 0}}, "all methods": {"on_each_member's_sign": {"agree": 2, "disagree": 0}, "on_each_pair's_order": {"agree": 1, "disagree": 0}}, "HSE06-D3(BJ) against r²SCAN+rVV10": {"on_each_member's_sign": {"agree": 2, "disagree": 0}, "on_each_pair's_order": {"agree": 1, "disagree": 0}, "mean_difference": -0.045, "mean_absolute_difference_as_percent_of_the_mean_size": 17.0, "mean_absolute_difference_in_changes_between_members_as_percent_of_their_mean_size": 1.9}, "rev-vdW-DF2 against r²SCAN+rVV10": {"on_each_member's_sign": {"agree": 2, "disagree": 0}, "on_each_pair's_order": {"agree": 1, "disagree": 0}, "mean_difference": 0.05, "mean_absolute_difference_as_percent_of_the_mean_size": 18.9, "mean_absolute_difference_in_changes_between_members_as_percent_of_their_mean_size": 15.1}, "RPBE against r²SCAN+rVV10": {"on_each_member's_sign": {"agree": 2, "disagree": 0}, "on_each_pair's_order": {"agree": 1, "disagree": 0}, "mean_difference": 0.075, "mean_absolute_difference_as_percent_of_the_mean_size": 28.3, "mean_absolute_difference_in_changes_between_members_as_percent_of_their_mean_size": 28.3}}}, {"quantity": "the segregation energy from a deep layer to the lowest site in the second outermost layer of the atoms that it replaces, with any cover left in place, in eV", "methods_and_checks": ["Plane-wave PAW DFT on slabs in the DFT code, with no zero-point terms. The structures were relaxed with r²SCAN+rVV10, and any other method is a single point on those. This sort of step missed our check against measurements. Against 6 measured segregation enthalpies on Si(001) and Ge(001), r²SCAN+rVV10 was off by 0.29 eV on average (53% of their mean size), and too low in 4. On the same structures the error was 0.30 eV (53%) in HSE06-D3(BJ), 0.26 eV (47%) in rev-vdW-DF2, 0.28 eV (51%) in RPBE. Of 9 differences over 0.3 eV between those cases, r²SCAN+rVV10 had the right sign in 8, and was off by 0.39 eV (72%) on average. The references are all one laboratory's, from growth that may not have reached equilibrium, and no compound was checked. RPBE has no dispersion term, so can put a state that dispersion binds, as it does a large adsorbed molecule, far too high. The methods' agreement is therefore also counted without it. "], "members": [{"member": "B", "r²SCAN+rVV10": -0.05, "HSE06-D3(BJ)": -0.09, "rev-vdW-DF2": -0.01, "RPBE": -0.01}, {"member": "N", "note": "Its own record lists a doubt. On a finer k-mesh, r²SCAN+rVV10 gives 0.09 eV. The program warned of one of its states in HSE06-D3(BJ).", "r²SCAN+rVV10": 0.02, "HSE06-D3(BJ)": 0.13, "rev-vdW-DF2": 0.2, "RPBE": 0.09}], "agreement": {"margin": 0.03, "all methods but RPBE": {"on_each_member's_sign": {"agree": 0, "disagree": 0, "too_close_to_tell": 2}, "on_each_pair's_order": {"agree": 1, "disagree": 0}}, "all methods": {"on_each_member's_sign": {"agree": 0, "disagree": 0, "too_close_to_tell": 2}, "on_each_pair's_order": {"agree": 1, "disagree": 0}}, "HSE06-D3(BJ) against r²SCAN+rVV10": {"on_each_member's_sign": {"agree": 1, "disagree": 0, "too_close_to_tell": 1}, "on_each_pair's_order": {"agree": 1, "disagree": 0}, "mean_difference": 0.035, "mean_absolute_difference_as_percent_of_the_mean_size": 214.3, "mean_absolute_difference_in_changes_between_members_as_percent_of_their_mean_size": 214.3}, "rev-vdW-DF2 against r²SCAN+rVV10": {"on_each_member's_sign": {"agree": 0, "disagree": 0, "too_close_to_tell": 2}, "on_each_pair's_order": {"agree": 1, "disagree": 0}, "mean_difference": 0.11, "mean_absolute_difference_as_percent_of_the_mean_size": 314.3, "mean_absolute_difference_in_changes_between_members_as_percent_of_their_mean_size": 200.0}, "RPBE against r²SCAN+rVV10": {"on_each_member's_sign": {"agree": 0, "disagree": 0, "too_close_to_tell": 2}, "on_each_pair's_order": {"agree": 1, "disagree": 0}, "mean_difference": 0.055, "mean_absolute_difference_as_percent_of_the_mean_size": 157.1, "mean_absolute_difference_in_changes_between_members_as_percent_of_their_mean_size": 42.9}}}, {"quantity": "the segregation energy from a deep layer to a bare top site, whose covering atom goes to the gas as half a molecule, in eV", "methods_and_checks": ["Plane-wave PAW DFT on slabs in the DFT code, with no zero-point terms. The structures were relaxed with r²SCAN+rVV10, and any other method is a single point on those. This sort of step missed our check against measurements. Against 6 measured segregation enthalpies on Si(001) and Ge(001), r²SCAN+rVV10 was off by 0.29 eV on average (53% of their mean size), and too low in 4. On the same structures the error was 0.30 eV (53%) in HSE06-D3(BJ), 0.26 eV (47%) in rev-vdW-DF2, 0.28 eV (51%) in RPBE. Of 9 differences over 0.3 eV between those cases, r²SCAN+rVV10 had the right sign in 8, and was off by 0.39 eV (72%) on average. The references are all one laboratory's, from growth that may not have reached equilibrium, and no compound was checked. RPBE has no dispersion term, so can put a state that dispersion binds, as it does a large adsorbed molecule, far too high. The methods' agreement is therefore also counted without it. "], "members": [{"member": "B", "r²SCAN+rVV10": 0.27, "HSE06-D3(BJ)": 0.17, "rev-vdW-DF2": 0.27, "RPBE": 0.26}, {"member": "N", "note": "Its own record lists a doubt. On a finer k-mesh, r²SCAN+rVV10 gives -1.66 eV. The program warned of one of its states in HSE06-D3(BJ).", "r²SCAN+rVV10": -1.73, "HSE06-D3(BJ)": -1.72, "rev-vdW-DF2": -1.56, "RPBE": -1.67}], "agreement": {"margin": 0.03, "all methods but RPBE": {"on_each_member's_sign": {"agree": 2, "disagree": 0}, "on_each_pair's_order": {"agree": 1, "disagree": 0}}, "all methods": {"on_each_member's_sign": {"agree": 2, "disagree": 0}, "on_each_pair's_order": {"agree": 1, "disagree": 0}}, "HSE06-D3(BJ) against r²SCAN+rVV10": {"on_each_member's_sign": {"agree": 2, "disagree": 0}, "on_each_pair's_order": {"agree": 1, "disagree": 0}, "mean_difference": -0.045, "mean_absolute_difference_as_percent_of_the_mean_size": 5.5, "mean_absolute_difference_in_changes_between_members_as_percent_of_their_mean_size": 5.5}, "rev-vdW-DF2 against r²SCAN+rVV10": {"on_each_member's_sign": {"agree": 2, "disagree": 0}, "on_each_pair's_order": {"agree": 1, "disagree": 0}, "mean_difference": 0.085, "mean_absolute_difference_as_percent_of_the_mean_size": 8.5, "mean_absolute_difference_in_changes_between_members_as_percent_of_their_mean_size": 8.5}, "RPBE against r²SCAN+rVV10": {"on_each_member's_sign": {"agree": 2, "disagree": 0}, "on_each_pair's_order": {"agree": 1, "disagree": 0}, "mean_difference": 0.025, "mean_absolute_difference_as_percent_of_the_mean_size": 3.5, "mean_absolute_difference_in_changes_between_members_as_percent_of_their_mean_size": 3.5}}}]}